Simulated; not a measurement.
{"formula": "Ag3TeI", "space_group": "R3", "property": "refractive index and optical absorption", "method": {"name": "r²SCAN+rVV10 by independent particles, moved to HSE06's gap, without excitons, local fields, phonons or spin–orbit coupling", "program": "dft", "known_error": "In our tests on 54 crystals with direct gaps over 1.2 eV, it missed the refractive index measured below the gap by 3% on average, while Abbe numbers were about a quarter too high, and absorption near the edge was often only half the measured."}, "notes": ["The onsets share the error of HSE06's gap. In our tests on 80 compounds of Cu or Ag, HSE06 missed the measured gap by 0.35 eV on average, and was usually too narrow.", "Coordinates of k are in the reciprocal axes of the conventional cell.", "The remaining notes are on the crystal's structure and ground state.", "r²SCAN+rVV10 puts Cu's and Ag's filled d levels too high, so such a compound's gap is typically 0.6 to 1.1 eV too narrow, and can close.", "With spin–orbit coupling a gap in r²SCAN+rVV10 is usually too narrow, so it needn't be nearer the real one than the gap without."], "caution": "Some of these results are doubtful; see the notes after them.", "structure": {"cell": {"a": 7.179, "c": 8.813}, "sites": [["Ag", "9b", 0.027, 0.2463, 0], ["Te", "3a", 0, 0, 0.2586], ["I", "3a", 0, 0, 0.6949]], "relaxed_in": "r²SCAN+rVV10", "starting_structure": "a calculated one, made by putting other elements into a structure from the Materials Project or the Crystallography Open Database and relaxing it with the learned potential PET-OMat"}, "values": {"refractive_index_at_long_wavelengths": 2.89, "electronic_permittivity": 8.33, "refractive_index_at_589_nm": 3.25, "refractive_index_at_589_nm_by_polarisation": {"across c": 3.21, "along c": 3.32}, "birefringence_at_long_wavelengths": 0.093, "birefringence_at_589_nm": 0.118, "abbe_number": null, "onset_of_direct_absorption_at_1_per_μm_eV": 1.64, "onset_above_band_gap_eV": 0.04, "onset_of_direct_absorption_at_10_per_μm_eV": 2.62, "direct_absorption_at_589_nm_per_μm": 6.4, "efficiency_of_an_ideal_solar_cell_0.5_μm_thick_by_direct_absorption_percent": 28.7}, "ground_state": {"method": "r²SCAN+rVV10", "program": "dft", "energy_above_hull_meV_per_atom": 24, "magnetic_order": "none"}, "notes_on_the_results": {"notes": ["Every transition is moved up by 0.40 eV, which makes the least direct gap 1.64 eV, as in HSE06. The band gap in HSE06 is 1.60 eV, and without phonons nothing is absorbed between the two.", "The transition across r²SCAN+rVV10's least direct gap, at a point near k = (0.05, 0.01, 0), is allowed: its Kane energy 2|p|²/m is 2.10 eV, as a mean over polarisations (1.3 across c and 3.7 along c). Another strong transition lies only 0.10 eV higher, and isn't counted.", "Up to 9 eV, the mean ε₂, smoothed by 0.1 eV, has peaks of 10 at 3.8 eV and 10 at 5.5 eV.", "Light of 589 nm lies above the direct gap, so the index there is the real part of a complex one, which we haven't tested and which can change fast with the wavelength. The mean index rises by 0.1720 from 656 to 486 nm, for an Abbe number of 13.1, which doesn't count, since the crystal absorbs at or near those wavelengths.", "Sunlight (AM1.5G) offers 25.6 mA/cm² above the band gap of 1.60 eV, of which a film 500 nm thick on a mirror, with no reflection at its front, absorbs 24.1. With only the radiative loss of a perfect absorber with that gap, a film's efficiency would be 28.7%.", "Spin–orbit coupling, which is left out, narrows the least direct gap by 0.25 eV, and may move the onsets by as much. The absorption at 589 nm could then be much stronger.", "The remaining notes are on the crystal's structure and ground state.", "Another structure of this formula, one from Alexandria in space group Pmmn, lies 20 meV per atom below the crystal."]}, "run_times": {"this_property": ["HSE06 single point with band energies (5 atoms, 108 k-points, bands at 5 k-points): 41 s on 16 vCPUs (Intel Xeon Platinum 8375C).", "r²SCAN+rVV10 single point with independent-particle optics (5 atoms, 128 k-points, 70 bands, k·p interpolation between the k-points): 62 s on 4 vCPUs (Intel Xeon).", "r²SCAN+rVV10 single point with independent-particle optics (5 atoms, 128 k-points, 1 k-point for the optics, 9 empty bands): 20 s on 4 vCPUs (Intel Xeon).", "Together these used 16 vCPU-minutes."]}}